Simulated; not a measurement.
{"formula": "Fe8Sn2B3", "space_group": "Pmmn", "property": "Bader charges", "method": {"name": "r²SCAN, with Bader's analysis of the density", "program": "our DFT code", "known_error": "In our tests on over 100 crystals, our DFT code's and VASP's mean charges of an element differed by 0.01 e in the median, and by about 0.3 e at most, in perchlorates, where our DFT code's match a calculation with all the electrons."}, "notes": ["Sites are numbered by element in the order of the structure's list, and are given only where an element's atoms differ by 0.05 e or more.", "A Bader charge is not an oxidation state: in a salt it's usually smaller, and in an alloy it also counts how the atoms share the space.", "Our own script averages the atoms' charges, and gives any maximum of the density on a bond between two like atoms of a non-metal or metalloid to those atoms.", "Electrons between the atoms, as in an electride, count as an atom's unless the density has a maximum there.", "The values leave out spin–orbit coupling.", "The remaining notes are on the crystal's structure and ground state.", "r²SCAN puts the magnetic metals Cr, Fe and Co too low in energy beside many of their compounds, so one that has been made can seem unstable, most of all where that element is among its competing phases. r²SCAN puts grey tin, the reference for Sn, about 0.1 eV per atom too far below white tin, the metal (against the real difference in Mehl et al., arXiv:2010.07168). So a metal's formation energy can be about 0.1 eV too high for each Sn atom, as our fit to measured intermetallics also finds, with a wide scatter. That changes its energy above the hull only where elemental Sn is a competing phase.", "r²SCAN can give a metal moments that are too large, or that the real one lacks, and can choose the wrong order."], "caution": "The crystal's structure or ground state is in some doubt; see the notes after the results.", "structure": {"origin_choice": 2, "cell": {"a": 2.965, "b": 14.987, "c": 6.792}, "sites": [["Fe", "2a", 0.25, 0.25, 0.1332], ["Fe", "2b", 0.25, 0.75, 0.2953], ["Fe", "4e", 0.25, 0.0357, 0.2523], ["Fe", "4e", 0.25, 0.111, 0.6282], ["Fe", "4e", 0.25, 0.664, 0.64], ["Sn", "4e", 0.25, 0.6159, 0.0305], ["B", "2a", 0.25, 0.25, 0.4819], ["B", "4e", 0.25, 0.5301, 0.5301]], "relaxed_in": "r²SCAN", "starting_structure": "a guess, made by putting other elements into a known structure and scaling its cell"}, "values": {"mean_charges_e": {"Fe": 0.28, "Sn": -0.14, "B": -0.65}, "charges_of_unlike_sites_e": {"Fe1": 0.18, "Fe2": 0.23, "Fe3": 0.25, "Fe4": 0.39, "Fe5": 0.28, "B1": -0.78, "B2": -0.58}, "mean_basin_volumes_Å3": {"Fe": 11.0, "Sn": 19.7, "B": 7.9}}, "ground_state": {"method": "r²SCAN", "program": "our DFT code", "energy_above_hull_meV_per_atom": 127, "magnetic_order": "ferromagnetic"}, "notes_on_the_results": {"notes": ["The remaining notes are on the crystal's structure and ground state.", "The crystal's relaxation moved far from the starting structure."]}, "run_times": {"this_property": ["Our DFT code, r²SCAN single point with Bader charges (26 atoms, 324 k-points, spin-polarised): 2.1 min on 16 vCPUs (AMD EPYC)."]}}